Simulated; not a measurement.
{"formula": "GdU4N4S5", "space_group": "I4/mmm", "property": "relaxed structure and formation energy", "method": {"name": "r²SCAN", "program": "dft", "known_error": "On compounds of Pa to Cm in our tests, with or without rVV10, it missed over 50 measured formation enthalpies by 0.07 to 0.08 eV per atom and 147 volumes by 2.2% on average. Its competing phases and elements may have used any of our builds. Put on one zero, their energies agreed within 0.13 meV per atom in nine of ten, but about one magnetic run in fifty ended in another state."}, "notes": ["A learned potential took the relaxation's first steps, and DFT finished it. No distortion of lower symmetry was looked for, except any that an order of spins or orbitals brings, so the crystal may be unstable against one.", "The values with spin–orbit coupling rest on a further run, with no atom moved and the spins started along c. All the others leave it out. With Pa to Cm we haven't tested the coupling's effect on the formation energy against measurement, and it can differ much between functionals and between programs.", "The hull is built from a list of measured and predicted phases of these elements, in the same method. Most of those were relaxed by a learned potential and then loosely by DFT, which in a few left the potential's cell as it was.", "In our tests the cohesive energies of Th to Cm missed by up to 1 eV per atom.", "The states at the Fermi level are averaged over about 0.1 eV.", "A label such as U1 counts that element's sites, in the structure's order.", "Our list of phases has no other structure of this formula, so none was compared.", "A partly filled 5f shell has several states in r²SCAN, and a calculation can end in one that is up to 0.1 eV per atom above the lowest, with another gap and another ranking of the magnetic orders. In our tests, r²SCAN's volumes for metals with moments on uranium ran from 4% too small to 7% too large. In our tests against measurement, r²SCAN bound U₂N₃ too strongly, by 0.12 to 0.15 eV per atom, though it had UN's formation energy right.", "The moments on uranium are the spins alone, without the orbital moment, which opposes the spin and is usually as large or larger. The real moments on uranium, and their order, may be quite different, and in many such metals they vanish.", "Uranium has no stable isotope, so this crystal is radioactive.", "DFT can miss strong correlation in the 5f bands of uranium, so the real states at the Fermi level may be quite different.", "r²SCAN can give a metal moments that are too large, or that the real one lacks, and can choose the wrong order."], "caution": "Some of these results are doubtful; see the notes after them.", "values": {"formation_energy_eV_per_atom": -1.861, "energy_above_hull_meV_per_atom": 5, "cohesive_energy_eV_per_atom": 6.13, "band_gap_eV": 0.0, "states_at_fermi_level_per_eV_per_atom": 0.58, "unenhanced_sommerfeld_coefficient_mJ_per_K2_per_mol_of_atoms": 1.38, "density_g_per_cm3": 8.76, "volume_Å3_per_atom": 17.95, "magnetic_order": "ferrimagnetic", "kind_of_order_is_decided_in_this_method": false, "net_moment_μB_per_formula_unit": 2.11, "formation_energy_with_spin_orbit_eV_per_atom": -1.896, "band_gap_with_spin_orbit_eV": 0.0, "states_at_fermi_level_with_spin_orbit_per_eV_per_atom": 0.79, "dimensions_of_bonding": 3, "is_polar": false, "nearest_neighbours_Å": {"U–N": 2.2, "Gd–S": 2.69, "U–S": 2.93}, "neighbours": {"Gd": "6 S (4 at 2.69 and 2 at 2.76 Å) [GdS₆ octahedron]", "U1": "4 N at 2.32 Å and 5 S (4 at 2.93 and 1 at 2.99 Å) [1 more S at 3.87 Å]", "U2": "4 N at 2.20 Å and 4 S at 3.04 Å [1 more S at 3.62 Å]", "N": "4 U (2 at 2.20 and 2 at 2.32 Å)", "S1": "4 Gd at 2.69 Å", "S2": "1 Gd at 2.76 Å and 4 U at 3.04 Å", "S3": "5 U (4 at 2.93 and 1 at 2.99 Å)"}, "shortest_distances_of_other_pairs_Å": {"U–U": 3.64, "Gd–Gd": 3.8}, "lowest_mixture_of_other_formulas": [{"formula": "UNS", "space_group": "P4/nmm", "share_of_atoms": 0.643, "formation_energy_eV_per_atom": -1.722, "structure_is_by_analogy": true}, {"formula": "Gd2S3", "space_group": "Pnma", "share_of_atoms": 0.179, "formation_energy_eV_per_atom": -2.356, "structure_is_from": "the Materials Project"}, {"formula": "U2N2S", "space_group": "P-3m1", "share_of_atoms": 0.179, "formation_energy_eV_per_atom": -1.892, "structure_is_from": "the Materials Project"}], "energy_above_that_mixture_meV_per_atom": 5}, "structure": {"cell": {"a": 3.798, "c": 34.829}, "sites": [["Gd", "2a", 0, 0, 0], ["U", "4e", 0, 0, 0.1904], ["U", "4e", 0, 0, 0.3801], ["N", "8g", 0, 0.5, 0.152], ["S", "2b", 0, 0, 0.5], ["S", "4e", 0, 0, 0.0793], ["S", "4e", 0, 0, 0.2762]], "relaxed_in": "r²SCAN", "before_relaxation": {"source": "a calculated one, made by putting other elements into a structure from the Materials Project or the Crystallography Open Database and relaxing it with the learned potential PET-OMat", "space_group": "I4/mmm", "cell": {"a": 3.789, "c": 34.212}, "sites": [["Gd", "2a", 0, 0, 0], ["U", "4e", 0, 0, 0.1897], ["U", "4e", 0, 0, 0.3817], ["N", "8g", 0, 0.5, 0.1529], ["S", "2b", 0, 0, 0.5], ["S", "4e", 0, 0, 0.0803], ["S", "4e", 0, 0, 0.2754]]}}, "notes_on_the_results": {"notes": ["Through its 6 S, Gd shares edges with 4 Gd, and corners with 4 Gd (Gd–S–Gd 180°) and 8 U. Through its 4 N and 5 S, U1 shares faces with 4 U, edges with 8 U, and corners with 4 U. Through its 4 N and 4 S, U2 shares faces with 4 U, edges with 4 U, and corners with 4 Gd and 4 U.", "The formation energy is relative to ferromagnetic hcp Gd, α-U, N₂ molecules and orthorhombic S₈.", "The magnetic order is undecided, since the lowest states are too close to rank with confidence.", "The starting structure's symmetry leaves electrons in a partly filled degenerate level, so strains that split it were tried too, and led to this state.", "A distortion to a lower symmetry strains the crystal by up to 0.5% and shifts atoms by up to 0.03 Å, which is averaged out in the structure that is given. Before that averaging, U1 has 4 N (2 at 2.30 and 2 at 2.35 Å); U2 has 4 N (2 at 2.18 and 2 at 2.23 Å).", "Spin–orbit coupling's change in the states at the Fermi level is so large that it may come from a sharp peak in the density of states, and is then unreliable."]}, "run_times": {"relaxation_and_ground_state": ["r²SCAN single point, 3 runs (14 atoms, spin-polarised): from 30 s (49 k-points) to 1.7 min (81 k-points, light settings) on 4 vCPUs (AMD EPYC), summing to 3.2 min.", "r²SCAN single point, 15 runs (spin-polarised): from 17 s (14 atoms, 256 k-points, light settings) to 26 min (56 atoms, 200 k-points) on 16 vCPUs, summing to 45 min.", "r²SCAN relaxation, 5 runs (spin-polarised): from 89 s (14 atoms, 200 k-points, 7 steps) to 33 min (28 atoms, 400 k-points, 11 steps) on 16 vCPUs, summing to 52 min.", "r²SCAN relaxation (28 atoms, 100 k-points, spin-polarised, 11 steps): 44 min on 32 vCPUs (Intel Xeon).", "r²SCAN single point, 27 runs (spin-polarised): from 7 s (14 atoms, 256 k-points, light settings) to 1.9 min (28 atoms, 120 k-points, light settings) on 16 vCPUs, summing to 14 min.", "r²SCAN single point, 3 runs (14 atoms, 81 k-points, spin-polarised, light settings): 9 to 20 s each on 4 vCPUs (AMD EPYC), summing to 43 s.", "r²SCAN relaxation, with its SCF unconverged (28 atoms, 100 k-points, spin-polarised, 3 steps): 4.5 min on 16 vCPUs (AMD EPYC).", "r²SCAN single point with band energies (14 atoms, 324 k-points, bands at 188 k-points, spin-polarised): 51 s on 16 vCPUs (Intel Xeon).", "r²SCAN single point with density of states (14 atoms, 81 k-points, 648-point k-mesh for the density of states, spin-polarised): 26 s on 16 vCPUs (Intel Xeon).", "r²SCAN+SOC single point with density of states (14 atoms, 81 k-points, 648-point k-mesh for the density of states): 64 s on 16 vCPUs (Intel Xeon).", "Together these used 55 vCPU-hours."]}}